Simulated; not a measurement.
{"step": "TiCpCl3* + AlCl3* → TiCpCl2* + AlCl4*", "abbreviations": {"Cp": "cyclopentadienyl, C5H5"}, "face": "Al₃Ti(110)", "about": "Part of a network of reactions for the thermal atomic layer deposition of Al3Ti on itself. The slab was cut from the crystal at rev-vdW-DF2's lattice (a = 3.833, c = 8.610 Å), and is 8.1 Å thick, with its lowest 57% of atoms held and Al outermost. In rev-vdW-DF2 it had the lowest surface energy of 23 endings of 9 low-index faces that aren't polar, each in its smallest cell, at chemical potentials midway between those of the film's equilibria with its two neighbouring solids. In rev-vdW-DF2's tests of this slab with Cl, CO and an adatom, a finer k-mesh than the energies' moved an energy of adsorption by up to 0.03 eV (1.9%), a wider cell (where the site was the same) by 0.007 eV (0.5%), and more held layers by 0.07 eV (4.5%), where the percentages are of those energies' mean size.", "method": "Plane-wave PAW DFT in our DFT code. rev-vdW-DF2 made the structures and vibrations, from starts that learned potentials proposed, and r²SCAN+rVV10, optB88-vdW and RPBE are single points on those structures. optB88-vdW is close kin to rev-vdW-DF2, so their agreement shows little, and RPBE has no dispersion, so it binds large fragments too weakly. A star marks what is adsorbed. Each fragment is alone in its cell on a clean face, where a film that grows is crowded and rough. Energies are electronic, with no zero-point energy unless they say so. The slab is Al88Ti24, with its lowest 64 atoms held, in a cell of 1.87 nm² by 27.5 Å, with a dipole correction. Its k-mesh is 2×2 shifted for structures and 2×2 shifted for energies, which are extrapolated from a Gaussian smearing of 0.2 eV. Each energy had a search for lower electronic states. rev-vdW-DF2's also tested for a magnet, and the other methods have spin only where it found one. Wavenumbers are with the slab held still, so by the reduced mass the stretch of a bond to one of its atoms is too low, by up to about half where that atom is much the lighter. Reactants and products are each at their lowest found, and apart, from runs that aren't among those timed here. For a metal complex that any cycle doses, a whole silane, H2, O2, O3 and N2O, that is only among the forms in which it lands from the gas. Atoms count as bonded within 1.22 times the sum of their covalent radii plus 0.1 Å, and hollows of different stacking aren't told apart.", "search": "The learned potential PET-MAD began 18 scans and 40 guesses with the bonds half made, and refined the lowest, which it also tried at 24 other places. Another learned potential climbed from 32 copies of the lowest tops. DFT tried 2 of the lowest paths, and a lower one may exist. Moves between sites and conformers are taken to be faster than the step. One calculator jumped between all these structures, which is the likely cause of any warning on its trajectory's energy.", "known_errors": ["Against 15 barriers of small molecules on Ru, Rh, Ir and NiAl, derived from measurements (three are those of functionals that match molecular beams, one of them RPBE), the mean absolute error was 0.41 eV (46% of the mean size) in rev-vdW-DF2, 0.50 (55%) in r²SCAN+rVV10, 0.35 (39%) in optB88-vdW and 0.16 (18%) in RPBE. On average rev-vdW-DF2 put the 7 from the gas 0.56 eV (77%) too low, the 5 splittings on the surface 0.29 eV (31%) too low and the 3 recombinations 0.28 eV (22%) too high. In rev-vdW-DF2, 29 differences between them of over 0.2 eV (0.87 on average) were 58% off, and 86% had the right sign. So rev-vdW-DF2 missed our pass mark (0.2 eV and 25%, with differences under 50% off and 85% right in sign). RPBE met it. Trends between faces are barely tested. No measured case had a halogen, a precursor or a large ligand, or was on Mo or a silicide.", "In all 26 whole reactions that were checked against tabulated enthalpies (of metal halides, carbonyls and RuO₄), all four methods put the way from the gaseous precursor to the film too far uphill, by a mean 1.6 to 1.9 eV a molecule (47% to 57% of the mean size). Their spread doesn't show this error, and how it's shared among the steps is unknown.", "A random 162 steps were searched again on PET-MAD alone, about three times as hard and from another seed. In rev-vdW-DF2 its top was over 0.1 eV lower (about 14% of a typical barrier) in 24, and that much higher in 11. Only 10 of the lower ones were converged saddles that lead to the products, and those were at most 0.5 eV lower.", "As a test of the program alone, VASP made r²SCAN+rVV10 single points on the same structures for 1099 steps of smaller fragments without spin. Its barriers differed from our DFT code's by a mean 0.004 eV (0.6% of their mean size), and by at most 0.03."], "outcome": "The top is a saddle that was converged on DFT's forces, with a negative curvature along its mode. DFT relaxations from its two sides gave the structures before and after it. Those could stop at 0.05 eV/Å, so either may be a shelf and no true minimum.", "top_above_the_reactants_eV": {"r²SCAN+rVV10": 0.64, "optB88-vdW": 0.53, "RPBE": 1.07}, "reaction_energy_eV": {"rev-vdW-DF2": -0.55, "r²SCAN+rVV10": -0.51, "optB88-vdW": -0.41, "RPBE": 0.05, "range": "0.60 eV, 158% of their mean size (0.14 eV without RPBE)", "signs": "differ, but only by RPBE's"}, "rates": {"about": "By transition-state theory, at kT/h over the highest in free energy of the top and the two sides, with no tunnelling, diffusion or count of equivalent paths. Where two fragments meet, a constant is per site, and is to be multiplied by both coverages. The adsorbate's atoms vibrate harmonically on a rigid slab, with imaginary modes and those under 50 cm⁻¹ raised to that, which understates the entropy of what is loosely bound.", "°C": [200, 300, 400], "forward": {"rev-vdW-DF2_zero_point_change_to_the_top_eV": 0.0, "rev-vdW-DF2_prefactor_over_the_top_at_300_°C_per_s": "2.8e+11", "log10_rate_constant_per_s": {"rev-vdW-DF2": [6.1, 7.0, 7.7], "r²SCAN+rVV10": [4.6, 5.8, 6.6], "optB88-vdW": [5.8, 6.8, 7.5], "RPBE": [0.0, 2.0, 3.4], "range": [6.1, 5.0, 4.3], "range_without_RPBE": [1.5, 1.2, 1.1]}}, "backward": {"rev-vdW-DF2_zero_point_change_to_the_top_eV": 0.0, "rev-vdW-DF2_prefactor_over_the_top_at_300_°C_per_s": "5.8e+12", "log10_rate_constant_per_s": {"rev-vdW-DF2": [1.6, 3.5, 4.9], "r²SCAN+rVV10": [0.4, 2.6, 4.1], "optB88-vdW": [2.7, 4.5, 5.7], "RPBE": [1.9, 3.8, 5.1], "range": [2.3, 1.9, 1.6], "range_without_RPBE": [2.3, 1.9, 1.6]}}}, "in_rev-vdW-DF2": {"apart": {"TiCpCl3*": "Cl to 1 Al (×2)", "AlCl3*": "Al to 4 Al and 1 Ti; Cl to 1 Al (×2)", "AlCl4*": "Al to 4 Al and 1 Ti; Cl to 1 Al (×4)", "TiCpCl2*": "Ti to 4 Al and 1 Ti; Cl to 1 Al (×2)"}, "along_the_path": {"before": {"eV_against_the_top_on_the_structures_mesh": -0.07, "parting_Ti1–Cl13_Å": 2.51, "forming_Cl13–Al15_Å": 3.35, "bonded": "Ti to 1 Al; Cl to 1 Al (×5); Al to 4 Al and 1 Ti"}, "top": {"eV_against_the_top_on_the_structures_mesh": 0.0, "parting_Ti1–Cl13_Å": 3.05, "forming_Cl13–Al15_Å": 3.19, "bonded": "Ti to 2 Al; Cl to 1 Al (×5); Al to 4 Al and 1 Ti"}, "after": {"eV_against_the_top_on_the_structures_mesh": -0.19, "parting_Ti1–Cl13_Å": 4.03, "forming_Cl13–Al15_Å": 2.36, "bonded": "Ti to 2 Al; Cl to 1 Al (×5); Al to 4 Al and 1 Ti"}}, "at_the_top": {"bonds_to_the_slab_Å": {"Ti1–Al(s)": [2.88, 3.27], "Cl12–Al(s)": [2.41], "Cl13–Al(s)": [2.28], "Al15–Ti(s)": [2.69], "Al15–Al(s)": [2.77, 2.89, 2.9, 3.1], "Cl16–Al(s)": [2.5], "Cl17–Al(s)": [2.37], "Cl18–Al(s)": [2.44]}, "own_bonds_Å": {"Ti1–C2": 2.33, "Ti1–C4": 2.35, "C2–C4": 1.42, "Ti1–C6": 2.38, "C4–C6": 1.42, "Ti1–C8": 2.38, "C6–C8": 1.42, "Ti1–C10": 2.35, "C2–C10": 1.42, "C8–C10": 1.42, "Ti1–Cl12": 2.4, "Ti1–Cl14": 2.24, "Al15–Cl16": 2.29, "Al15–Cl17": 2.42, "Al15–Cl18": 2.31}, "bader_charge_e": -2.3, "bader_charges_e": {"Ti1": 1.55, "C2": -0.14, "C4": -0.13, "C6": -0.12, "C8": -0.15, "C10": -0.15, "Cl12": -0.76, "Cl13": -0.8, "Cl14": -0.57, "Al15": 1.21, "Cl16": -0.85, "Cl17": -0.85, "Cl18": -0.85}, "work_function_eV": {"clean": 4.31, "with_it": 4.51}, "d_band_centre_of_the_bonded_atoms_when_clean_eV": 1.23, "moment_of_the_cell_μB": 0.39, "largest_move_of_a_slab_atom_Å": 0.13, "wavenumbers_cm-1": "58i 38 39 43 58 63 68 76 78 97 111 125 127 135 145 152 156 161 176 188 200 232 252 263 275 310 322 348 373 418 588 591 783 807 820 827 830 888 905 1004 1012 1051 1059 1128 1248 1357 1364 1422 1429 3090 3129 3143 3155 3161", "structure_Å": "Ti1 0.00 0.00 2.78; C2 -1.71 -0.50 4.28; H3 -2.29 0.33 4.67; C4 -0.51 -1.02 4.84; H5 -0.02 -0.65 5.73; C6 -0.05 -2.06 3.99; H7 0.86 -2.63 4.13; C8 -0.96 -2.18 2.91; H9 -0.86 -2.87 2.07; C10 -1.99 -1.22 3.08; H11 -2.82 -1.05 2.41; Cl12 2.21 -0.83 2.35; Cl13 -2.35 1.88 2.31; Cl14 0.79 1.89 3.69; Al15 -2.72 4.92 1.42; Cl16 -4.63 4.28 2.51; Cl17 -2.90 7.16 2.33; Cl18 -0.64 4.87 2.43; Al(s) -0.73 0.36 0.02; Al(s) 1.42 -1.27 0.12; Al(s) -2.83 2.13 0.09; Ti(s) -2.61 4.66 -1.26; Al(s) -5.04 3.83 0.09; Al(s) -0.19 5.43 0.10; Al(s) -2.35 7.28 0.03"}}, "notes": ["TiCpCl3* is taken as it lands from the gas, with no full bond from its Ti to the slab. A form with one may be much lower, and may be the one in which it lands on another face.", "Whatever has over nine atoms other than H is in a wider cell than the rest. Each energy is taken against its own cell's clean slab."], "doubts": ["Some of these results are doubtful; see the notes after them."], "notes_on_the_results": {"doubts": ["TiCpCl3* has a moment in r²SCAN+rVV10 that differs from rev-vdW-DF2's by over 2 μB, so that energy may include the slab's own magnetism.", "TiCpCl2* has a moment in r²SCAN+rVV10 that differs from rev-vdW-DF2's by over 2 μB, so that energy may include the slab's own magnetism.", "The top has a moment in r²SCAN+rVV10 that differs from rev-vdW-DF2's by over 2 μB, so that energy may include the slab's own magnetism."]}, "run_times": ["a search for a fragment's poses with the learned potential PET-MAD (126 atoms): 794 s on 16 vCPUs (AMD EPYC).", "a search for a step's saddles with the learned potential PET-MAD (130 atoms): 5,468 s on 16 vCPUs (Intel Xeon).", "rev-vdW-DF2 search for a saddle and its ends in our DFT code, with the learned potential PET-MAD choosing the steps (130 atoms): 3,780 s on 16 vCPUs (Intel Xeon).", "rev-vdW-DF2 relaxation of a slab in our DFT code (112 atoms): 39 s on 16 vCPUs (AMD EPYC).", "rev-vdW-DF2 single point on a slab in our DFT code, with a search for lower electronic states, 3 runs (112 to 130 atoms): 21 to 209 s each on 16 vCPUs (AMD EPYC).", "r²SCAN+rVV10 single point on a slab in our DFT code, with a search for lower electronic states, 2 runs (112 to 130 atoms): 121 to 2,523 s each on 16 vCPUs (AMD EPYC, Intel Xeon).", "optB88-vdW single point on a slab in our DFT code, with a search for lower electronic states, 2 runs (112 to 130 atoms): 41 to 208 s each on 16 vCPUs (AMD EPYC).", "RPBE single point on a slab in our DFT code, with a search for lower electronic states, 2 runs (112 to 130 atoms): 27 to 359 s each on 16 vCPUs (AMD EPYC, Intel Xeon).", "searches for saddles and their ends with a learned potential, and not DFT (130 atoms): 25 s on one shared H100.", "rev-vdW-DF2 force constants of an adsorbate by finite differences in our DFT code, 3 runs (130 atoms): 1,521 to 1,939 s each on 16 vCPUs (AMD EPYC, Intel Xeon)."]}